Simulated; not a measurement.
{"property": "adsorption energy", "adsorbate": "Hf(NEtMe)4", "adsorbate_name": "tetrakis(ethylmethylamido)hafnium", "adsorbate_formula": "C12H32HfN4", "surface": "bare TiN(100)", "series": ["Adsorption of compounds of Hf on bare TiN(100), changing the ligands", "Adsorption of Hf(NEtMe)4 on the bare (100) faces of cubic nitrides and carbides, changing the compound", "Adsorption of Hf(NEtMe)4 on the metals, nitrides and oxides that meet in selective deposition, changing the surface"], "definition": "The energy of the slab with one adsorbate, less those of the relaxed clean slab and the free adsorbate, so that a negative one means binding. It has no zero-point, thermal or spin–orbit term.", "method": "Plane-wave PAW DFT, with a dipole correction and Gaussian smearing of 0.2 eV, extrapolated to none. r²SCAN+rVV10 relaxed the slabs at a cutoff of 570 eV with a shifted 2×2 mesh, and their energies are single points with a shifted 3×3 mesh. rev-vdW-DF2 and vdW-DF2 each relaxed the lowest structure and its references again, with no search of its own (so a looser form may be lower in it) and with the slab scaled to its own lattice, at 510 eV (570 for vdW-DF2). The free adsorbate is in a box, at Γ with 0.01 eV of smearing, relaxed from a conformer that the learned potential OrbMol chose. The DFT code's cutoffs are the middle of a smooth edge, and its single points have its search for lower electronic states. The slab's runs have no spin.", "slab": "The slab was cut from the bulk crystal, with 4 atomic layers. The lowest 2 are held at the bulk's places. Its pattern was then repeated in a wider cell. Its cell has 80 Ti and 80 N, and one adsorbate on one side, which is 0.56 per nm².", "search": "The learned potential PET-MAD with D3 and another learned potential proposed poses from 240 starts and 48 further moves. DFT took a few steps in 8 trials, and went on to relax 1. The search was for the whole molecule, and didn't look for its reactions, whose products may lie much lower. Starts were put in contact, so a barrier may lie between the gas and a structure here.", "known_errors": "Against 5 measured energies of small molecules on RuO₂, IrO₂ and TiN, r²SCAN+rVV10 failed our check. It missed them by 0.47 eV on average (41% of their mean), mostly binding too strongly. The other methods' errors in the energies were 31% in rev-vdW-DF2, 17% in vdW-DF2 and 36% in RPBE. None of those adsorbates had Hf. Against the RPA on its own structures, on Cu, Ru, Mo and TiN, r²SCAN+rVV10 bound molecules more strongly by 0.42 eV on average (44%, in 38 cases), and atoms and radicals by 0.45 eV (12%, in 17). rev-vdW-DF2 did so by 21% and 13%. In 70 random cases, two searches that were at least as thorough as this one differed by over 0.05 eV in five (by up to 1.2 eV, or about 50%), and in a sixth only one of them found a minimum with the molecule whole. So a lower structure is missed in a few per cent or more. In 25 cases, 1.3 to 2 times the area moved the energy by 0.02 eV on average (1%), and 0.19 at most. On ten metallic faces two more held layers moved CO's and O's energies by 0.06 eV on average (2%), and by 0.13 at most. ", "adsorption_energy_eV": {"r²SCAN+rVV10": -2.81, "rev-vdW-DF2": -2.28, "vdW-DF2": -1.5}, "agreement": "The 3 functionals agree on the sign. They span 1.31 eV, or 47% of r²SCAN+rVV10's value.", "log10_of_the_desorption_rate_per_s": {"about": "Only an estimate, which takes the binding energy for the barrier. Its prefactor of 1e16 per second is assumed, and could be off by two or three powers of ten. Each 0.1 eV of error in the energy is about another, and r²SCAN+rVV10 mostly binds too strongly, so the true rate is probably higher, and may lie outside the range. A reaction may come first.", "150 °C": {"r²SCAN+rVV10": -17, "range_over_the_functionals": [-17, -2]}, "300 °C": {"r²SCAN+rVV10": -9, "range_over_the_functionals": [-9, 3]}}, "in_r²SCAN+rVV10": {"geometry": {"about": "A bond here is a distance within 0.4 Å of the sum of two covalent radii, or 0.3 Å with H.", "binding": "Its Hf is bonded to 1 N of the surface; 3 of its N are each bonded to 1 Ti of the surface.", "bonds_to_the_surface": {"adsorbate Hf (which had bonds to 4 N) to surface N (which had bonds to 5 Ti)": {"ang": [2.29], "bond_index_ICOBI": [0.51]}, "adsorbate N (which had bonds to 2 C and 1 Hf) to surface Ti (which had 5 N among its neighbours)": {"ang": [2.33, 2.37, 2.38], "bond_index_ICOBI": [0.34, 0.28, 0.3]}}, "height_of_its_lowest_N_over_the_outermost_N_and_Ti_ang": 2.35, "its_most_changed_bonds_free_and_adsorbed_ang": {"Hf–N": [[2.038, 2.2], [2.05, 2.203], [2.047, 2.138], [2.032, 2.11]], "C–N": [[1.45, 1.477], [1.451, 1.477], [1.451, 1.473], [1.452, 1.471]], "C–H": [[1.096, 1.109], [1.1, 1.088], [1.095, 1.086], [1.104, 1.096]]}, "largest_move_in_the_slab_but_for_H_ang": {"N": 0.19}, "shortest_distance_to_its_periodic_images_ang": 4.69}, "parts_of_the_energy_eV": {"straining_the_slab": 0.63, "straining_the_adsorbate": 2.18, "between_its_periodic_images_without_the_slab": -0.01, "joining_the_two_in_those_shapes": -5.61}, "rVV10's_term_within_the_whole_eV": -1.46, "bader_charges_e": {"net_on_the_adsorbate's_atoms": -0.23, "at_its_closest_bonds_before_and_after": {"adsorbate Hf (which had bonds to 4 N)": [2.41, 2.38], "surface N (which had bonds to 5 Ti)": [-1.78, -1.91], "adsorbate N (which had bonds to 2 C and 1 Hf)": [-1.27, -1.25], "surface Ti (which had 5 N among its neighbours)": [1.84, 1.89]}}, "dipole_of_the_free_adsorbate_debye": 0.35, "work_function_clean_and_covered_eV": [2.79, 2.42], "d_band_centre_of_the_clean_site_from_the_fermi_level_eV": {"Ti": 0.83}, "structure": {"about": "In Å, from the slab's nearest atom, with z along the outward normal.", "cell_ang": [[13.359, 0.0, 0.0], [0.0, 13.359, 0.0], [0.0, 0.0, 30.0]], "adsorbate": ["Hf -0.21 -0.40 2.24", "C 4.36 -0.61 2.99", "C 2.95 -1.17 2.87", "N 1.99 -0.32 2.14", "C 2.09 1.05 2.64", "H 4.78 -0.35 2.02", "H 4.39 0.28 3.63", "H 5.01 -1.36 3.44", "H 2.59 -1.38 3.88", "H 3.01 -2.13 2.34", "H 1.21 1.65 2.32", "H 2.11 1.09 3.73", "H 2.94 1.60 2.23", "C 0.08 1.48 6.11", "C -0.88 0.66 5.24", "N -0.25 -0.29 4.35", "C 0.41 -1.32 5.14", "H 0.81 2.02 5.49", "H 0.63 0.86 6.81", "H -0.48 2.22 6.69", "H -1.57 0.13 5.92", "H -1.48 1.35 4.66", "H 1.26 -0.94 5.72", "H 0.79 -2.12 4.52", "H -0.30 -1.76 5.86", "C -0.88 3.23 2.80", "C -2.12 2.38 2.60", "N -1.92 0.99 2.16", "C -3.07 0.24 2.68", "H -0.25 3.26 1.91", "H -0.27 2.86 3.63", "H -1.17 4.26 3.03", "H -2.67 2.38 3.54", "H -2.80 2.90 1.90", "H -3.05 -0.80 2.35", "H -4.01 0.67 2.30", "H -3.12 0.25 3.78", "C -2.38 -2.98 4.00", "C -2.08 -3.03 2.50", "N -0.78 -2.46 2.09", "C 0.25 -3.43 2.47", "H -3.38 -3.38 4.18", "H -2.33 -1.96 4.38", "H -1.68 -3.59 4.57", "H -2.88 -2.51 1.96", "H -2.10 -4.08 2.17", "H 0.08 -4.38 1.92", "H 0.19 -3.71 3.53", "H 1.25 -3.08 2.25"], "nearest_atoms_of_the_slab": ["N 0.00 0.00 0.00", "Ti 2.05 -0.63 -0.17", "Ti -3.33 3.36 -0.36", "Ti -0.68 -2.09 -0.24", "Ti 0.70 -4.70 -0.36", "Ti -2.00 0.72 -0.20", "N -2.68 -1.34 -0.20", "N -1.32 2.70 -0.26", "N 1.37 -2.68 -0.21", "N 2.70 1.36 -0.24", "Ti -3.35 -3.35 -0.36", "N 4.04 -1.33 -0.21", "N -1.33 -4.04 -0.26", "N -4.00 1.35 -0.20", "Ti 4.71 0.68 -0.36", "Ti -0.66 4.70 -0.37", "Ti 0.70 2.06 -0.35", "N 1.35 4.02 -0.19", "N 6.70 0.01 -0.19", "Ti 3.36 -3.34 -0.35", "Ti -4.67 -0.66 -0.35", "N 0.02 -6.68 -0.19", "Ti 6.03 -2.00 -0.35", "Ti 3.37 3.36 -0.36", "Ti -1.99 -6.01 -0.36", "N -2.66 5.35 -0.19", "N -5.33 -2.67 -0.19", "N -4.00 -5.34 -0.19"]}}, "as_the_other_functionals_relaxed_it": {"rev-vdW-DF2": {"lattice_longer_by_percent": 0.1, "bond_from_its_Hf_to_N_ang": 2.31}, "vdW-DF2": {"lattice_longer_by_percent": 2.5, "bond_from_its_Hf_to_N_ang": 2.38}}, "orbital_levels_from_the_vacuum_eV": {"about": "An empty level within 1.2 eV of the vacuum is left out.", "r²SCAN+rVV10": {"free_adsorbate": {"highest_filled": -4.68}}}, "runs_below": "They are those on the slab with its adsorbate, and any that ran out of memory. The references' had like inputs, and are left out with their warnings. The first steps were stopped after six on purpose, which the DFT code can call a failure.", "run_times": ["relaxations with a learned potential, and not DFT (209 atoms): 106 s on one shared H100.", "search for poses with the learned potential PET-MAD-S 1.6.0 and D3 (209 atoms): 3,855 s on 16 vCPUs (AMD EPYC).", "r²SCAN+rVV10 first steps from several poses in the DFT code, 2 runs (209 atoms): 1,381 to 1,705 s each on 16 vCPUs (AMD EPYC).", "r²SCAN+rVV10 relaxation (209 atoms): 157 s on 16 vCPUs (AMD EPYC).", "r²SCAN+rVV10 single point (209 atoms): 666 s on 32 vCPUs (AMD EPYC).", "rev-vdW-DF2 relaxation (209 atoms): 408 s on 16 vCPUs (AMD EPYC).", "rev-vdW-DF2 single point (209 atoms): 137 s on 32 vCPUs (AMD EPYC).", "vdW-DF2 relaxation (209 atoms): 453 s on 16 vCPUs (AMD EPYC).", "vdW-DF2 single point (209 atoms): 121 s on 32 vCPUs (AMD EPYC)."]}